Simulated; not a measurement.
{"formula": "Sr2VO(PO4)2", "space_group": "Cc", "property": "relaxed structure and formation energy", "method": {"name": "r²SCAN+U (U = 1 eV on V)", "program": "dft", "known_error": "On oxides and halides with a U in our tests, it missed measured formation enthalpies by 0.03 eV per atom and volumes by 1% on average. Its competing phases and elements may have used one too. Put on one zero, their energies agreed within 0.13 meV per atom in nine of ten, but about one magnetic run in fifty ended in another state."}, "notes": ["A learned potential took the relaxation's first steps, and DFT finished it. No distortion of lower symmetry was looked for, except any that an order of spins or orbitals brings, so the crystal may be unstable against one.", "The hull is built from a list of measured and predicted phases of these elements, in the same method. Most of those were relaxed by a learned potential and then loosely by DFT, which in a few left the potential's cell as it was.", "The energies of the metals with a U, and of O₂, F₂ and Cl₂, each have a shift that is fitted to measured formation enthalpies.", "A label such as Sr1 counts that element's sites, in the structure's order.", "The formation energy is relative to fcc Sr (ferromagnetic in r²SCAN, unlike the real metal; the moments lower that metal by about 8 meV per Sr atom), V's fitted energy, black P (measured enthalpies usually start from red P or else from white P, which lies higher) and O₂'s fitted energy.", "Our list of phases has no other structure of this formula, so none was compared.", "The relaxed crystal is itself among the listed phases, one from the Materials Project.", "In our tests on six oxides and oxyhalides of Ti or V with one d electron, the gap in r²SCAN with a U was 0.1 to 0.7 eV too narrow in three, but about 0.8 too wide in the three whose measured gaps are only 0.1 to 0.2 eV.", "r²SCAN+U can choose the wrong magnetic order, or give one to a crystal that really has none.", "A U can give moments to a compound with one d electron that really has none, as it does the metal SrVO₃, and VO₂, whose ions really pair."], "caution": "Some of these results are doubtful; see the notes after them.", "values": {"formation_energy_eV_per_atom": -2.998, "energy_above_hull_meV_per_atom": 0, "band_gap_eV": 1.41, "gap_is_direct": true, "least_direct_gap_eV": 1.41, "density_g_per_cm3": 4.25, "volume_Å3_per_atom": 12.05, "magnetic_order": "ferromagnetic", "kind_of_order_is_decided_in_this_method": false, "net_moment_μB_per_formula_unit": 1.0, "dimensions_of_bonding": 3, "is_polar": true, "nearest_neighbours_Å": {"P–O": 1.52, "V–O": 1.66, "Sr–O": 2.5}, "neighbours": {"Sr1": "11 O at 2.63 to 3.10 Å", "Sr2": "8 O at 2.50 to 2.72 Å [2 more O at 3.23 to 3.28 Å]", "V": "6 O (1 at 1.66 and 5 at 1.99 to 2.07 Å) [VO₆ octahedron, uneven bonds, angles 81 to 97°]", "P1 and P2": "4 O at 1.52 to 1.57 Å", "O1": "2 V at 1.66 and 2.07 Å (140° apart) and 1 Sr at 2.65 Å", "O2 and O9": "1 P at 1.53 Å and 3 Sr at 2.53 to 2.68 Å", "O3 and O8": "1 P at 1.57 Å, 1 V at 1.99 Å (P–O–V 129 to 133°) and 2 Sr (1 at 2.50 and 1 at 2.85 to 2.89 Å)", "O4 and O7": "1 P at 1.56 Å, 1 V at 2.02 to 2.03 Å (P–O–V 134 to 143°) and 1 Sr at 2.69 to 2.72 Å", "O5 and O6": "1 P at 1.52 Å and 3 Sr (2 at 2.63 to 2.69 and 1 at 3.07 to 3.10 Å)"}, "shortest_distances_of_other_pairs_Å": {"Sr–P": 3.2, "V–V": 3.5, "Sr–V": 3.59, "Sr–Sr": 3.62}, "lowest_mixture_of_other_formulas": [{"formula": "Sr2P2O7", "space_group": "Pnma", "share_of_atoms": 0.786, "formation_energy_eV_per_atom": -3.117, "structure_is_from": "the Materials Project"}, {"formula": "VO2", "space_group": "P2_1/c", "share_of_atoms": 0.214, "formation_energy_eV_per_atom": -2.465, "structure_is_from": "our own calculations"}], "energy_above_that_mixture_meV_per_atom": -20}, "structure": {"cell": {"a": 7.361, "b": 15.831, "c": 6.732, "beta": 120.66}, "sites": [["Sr", "4a", 0, 0.042, 0], ["Sr", "4a", 0.0019, 0.3756, 0.4988], ["V", "4a", 0.2283, 0.2453, 0.2283], ["P", "4a", 0.0019, 0.1638, 0.5028], ["P", "4a", 0.0027, 0.4221, 0.0016], ["O", "4a", 0.0033, 0.2095, 0.0089], ["O", "4a", 0.1093, 0.1075, 0.7177], ["O", "4a", 0.1265, 0.3629, 0.217], ["O", "4a", 0.1607, 0.2227, 0.4806], ["O", "4a", 0.1652, 0.4765, 0.9871], ["O", "4a", 0.3389, 0.0251, 0.518], ["O", "4a", 0.3468, 0.275, 0.0242], ["O", "4a", 0.3824, 0.1365, 0.285], ["O", "4a", 0.3921, 0.3927, 0.7886]], "relaxed_in": "r²SCAN+U (U = 1 eV on V)", "before_relaxation": {"source": "a calculated one from the Materials Project", "space_group": "Cc", "cell": {"a": 7.353, "b": 15.832, "c": 6.725, "beta": 120.66}, "sites": [["Sr", "4a", 0, 0.0424, 0], ["Sr", "4a", 0.0022, 0.3754, 0.5], ["V", "4a", 0.2293, 0.2457, 0.23], ["P", "4a", 0.0014, 0.1636, 0.503], ["P", "4a", 0.0019, 0.4222, 0.0014], ["O", "4a", 0.0009, 0.2099, 0.0069], ["O", "4a", 0.1095, 0.1078, 0.718], ["O", "4a", 0.125, 0.3631, 0.2163], ["O", "4a", 0.1594, 0.2227, 0.4803], ["O", "4a", 0.1646, 0.4761, 0.9864], ["O", "4a", 0.3388, 0.0248, 0.5178], ["O", "4a", 0.3458, 0.2756, 0.0239], ["O", "4a", 0.3809, 0.1364, 0.2852], ["O", "4a", 0.3925, 0.3929, 0.7892]]}}, "notes_on_the_results": {"notes": ["Another state ties with parallel spins, which are shown by convention.", "Through its 11 O, Sr1 shares faces with 4 Sr, edges with 2 Sr, 2 V and 3 P, and corners with 4 P. Through its 8 O, Sr2 shares faces with 2 Sr, edges with 2 Sr, 2 V and 2 P, and corners with 4 P. Through its 6 O, V shares edges with 4 Sr, and corners with 2 V (V–O–V 140°) and 4 P. Through its 4 O, P1 shares edges with 2 Sr, and corners with 4 Sr and 2 V. Through its 4 O, P2 shares edges with 3 Sr, and corners with 4 Sr and 2 V.", "The magnetic order is undecided, since the lowest states are too close to rank with confidence.", "The gap depends on the order: in r²SCAN+U and on the same k-points, another state, with opposed spins and no net moment, has a gap that is 0.11 eV wider.", "Occupations of the d shells' natural orbitals, out of 1 for each spin, with U = 1 eV on V: V, majority 0.99, 0.36, 0.28, 0.25, 0.23 and minority 0.31, 0.24, 0.20, 0.19, 0.09.", "The electrons with a U may settle in several states, and this is the lowest that a search found in this cell.", "The band gap is direct, at Γ. Both edges of the gap belong to the majority spin. The valence bands are as high at a point near k = (0.29, 0, 0.26), to within 0.01 eV. Here k is in the reciprocal axes of the conventional cell."]}, "run_times": {"relaxation_and_ground_state": ["The learned potential PET-OMat, first guess at the structure, which DFT may not use (28 atoms): 19 s on 4 vCPUs (AMD EPYC).", "r²SCAN+U single point, 15 runs (spin-polarised): from 14 s (28 atoms, 20 k-points, light settings) to 3.9 min (56 atoms, 64 k-points) on 16 vCPUs (AMD EPYC), summing to 10 min.", "r²SCAN+U single point, 6 runs (28 atoms, light settings): from 14 s (20 k-points) to 32 s (20 k-points, spin-polarised) on 4 vCPUs (AMD EPYC), summing to 2.5 min.", "r²SCAN+U search for the lowest filling of the orbitals, 2 runs (28 atoms, 12 k-points, spin-polarised, light settings): 28 to 67 s each on 4 vCPUs.", "r²SCAN+U relaxation (28 atoms, 36 k-points, spin-polarised, 9 steps): 41 s on 16 vCPUs (AMD EPYC).", "r²SCAN+U single point with band energies, 2 runs (28 atoms, 128 k-points, spin-polarised): 76 s (bands at 86 k-points) and 80 s (bands at 84 k-points) on 16 vCPUs (AMD EPYC).", "Together these used 3.9 vCPU-hours."]}}